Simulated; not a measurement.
{"formula": "CaCo4(TeO3)4Cl2", "space_group": "C2/c", "property": "a calculation that gave no result", "of": {"calculation": "magnetocrystalline anisotropy", "settings": {"functional": "r2SCAN", "self-consistent": false}}, "method": {"name": "magnetocrystalline anisotropy, for the crystal as relaxed in r²SCAN+U+rVV10 (U = 2.3 eV on Co)", "program": "dft"}, "notes": ["The remaining notes are on the crystal's structure and ground state.", "In our tests on oxides, the gap in r²SCAN with a U missed measured ones by 0.5 eV on average, and was about as often too wide as too narrow.", "r²SCAN+U+rVV10 can choose the wrong magnetic order, or give one to a crystal that really has none."], "structure": {"cell": {"a": 19.449, "b": 5.307, "c": 16.831, "beta": 124.7}, "sites": [["Ca", "4e", 0, 0.2291, 0.25], ["Co", "8f", 0.001, 0.274, 0.6134], ["Co", "8f", 0.0975, 0.2869, 0.4854], ["Te", "8f", 0.1266, 0.1925, 0.14], ["Te", "8f", 0.1529, 0.1981, 0.8789], ["Cl", "8f", 0.2463, 0.1866, 0.6073], ["O", "8f", 0.0378, 0.3491, 0.1369], ["O", "8f", 0.0729, 0.1105, 0.5756], ["O", "8f", 0.0827, 0.0079, 0.397], ["O", "8f", 0.0858, 0.4719, 0.8643], ["O", "8f", 0.0942, 0.1079, 0.7486], ["O", "8f", 0.1011, 0.3597, 0.0277]], "relaxed_in": "r²SCAN+U+rVV10 (U = 2.3 eV on Co)", "starting_structure": "a measured one from the Crystallography Open Database"}, "ground_state": {"method": "r²SCAN+U+rVV10", "program": "dft", "energy_above_hull_meV_per_atom": 2, "magnetic_order": "ferrimagnetic"}, "notes_on_the_results": {"notes": ["The anisotropy is not settled, since the spins' response to spin–orbit coupling comes out unstable. An unstable response may be the method's fault, or the calculated collinear order may be no minimum.", "The remaining notes are on the crystal's structure and ground state.", "Its opposed Co moments are equal, as in an antiferromagnet, and it counts as ferrimagnetic only because no symmetry relates their sites."]}, "run_times": {"this_calculation": ["r²SCAN single point with force-theorem magnetic anisotropy, stopped by an error, 3 runs (46 atoms, 24 k-points, spin-polarised): 3.6 to 13 min each on 16 vCPUs (AMD EPYC), summing to 22 min."]}}